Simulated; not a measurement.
{"formula": "RbCoNpSe3", "space_group": "P2_1/m", "property": "electric field gradients and quadrupole couplings", "method": {"name": "r²SCAN+rVV10", "program": "dft", "known_error": "In our tests on 74 crystals, none a known magnet or with a U, 83 quadrupole couplings lay typically 10% from the measured ones, but small ones can be far off, and in four salts with nearly degenerate d orbitals Fe's Mössbauer splittings were mostly 1.6 to 3 times too large."}, "notes": ["Spin–orbit coupling is left out, which can move the gradients at and beside Np. In our tests it moved some heavy elements' by next to nothing, and Bi's in Bi₂Se₃ by over half.", "The gradients are those of the magnetic state, whose order, uneven filling of the orbitals or slight distortion can give a site a gradient or an asymmetry that the structure's symmetry forbids.", "The remaining notes are on the crystal's structure and ground state.", "A partly filled 5f shell has several states in r²SCAN, and a calculation can end in one that is up to 0.1 eV per atom above the lowest, with another gap and another ranking of the magnetic orders.", "The ground state's moments on neptunium are the spins alone, without the orbital moments that spin–orbit coupling brings. The real moments on neptunium, and their order, may be quite different, or they may vanish.", "r²SCAN puts the filled 5f levels of neptunium too high and the empty ones too low, which can close a gap, and then makes its magnetic order unreliable.", "Without a U, r²SCAN+rVV10 can turn an insulating sulfide or selenide with moments into a metal, as r²SCAN did GaV₄S₈ in our tests, though most such metals had no gap in HSE06 either.", "r²SCAN+rVV10 can give a metal moments that are too large, or that the real one lacks, and can choose the wrong order.", "r²SCAN puts the magnetic metals Cr, Fe and Co too low in energy beside many of their compounds, so this crystal's energy above the hull may be too high."], "caution": "Some of these results are doubtful; see the notes after them.", "structure": {"cell": {"a": 9.317, "b": 4.127, "c": 9.597, "beta": 109.35}, "sites": [["Rb", "2e", 0.2041, 0.25, 0.2352], ["Co", "2e", 0.0834, 0.25, 0.582], ["Np", "2e", 0.6805, 0.25, 0.1584], ["Se", "2e", 0.1129, 0.25, 0.8495], ["Se", "2e", 0.5349, 0.25, 0.8399], ["Se", "2e", 0.8032, 0.25, 0.4745]], "relaxed_in": "r²SCAN+rVV10", "starting_structure": "a calculated one from the Alexandria database"}, "values": {"sites": null}, "ground_state": {"method": "r²SCAN+rVV10", "program": "dft", "energy_above_hull_meV_per_atom": 31, "magnetic_order": "ferrimagnetic", "kind_of_order_is_decided_in_this_method": false}, "notes_on_the_results": {"notes": ["The gradients are for atoms at rest. Vzz is the tensor's principal value of largest size, in 10²¹ V/m², and η its asymmetry. C_Q is the size of eQVzz/h, for ⁵⁹Co, which has spin 7/2 and Q = +420 mb (Stone, IAEA, INDC(NDS)-0833, 2021). A site's number counts its element's sites in the structure's order. None is given as a value, since a gradient at Co didn't settle.", "The gradient at Co didn't settle, since its Vzz of about −5.17 changes by 2.49 on a coarser mesh of k-points.", "Vzz at other sites: Rb −2.53 to −2.31, Np +9.8 to +10.6, Se1 +8.97, Se2 −2.66 to −0.48, Se3 −13.0 to −11.4. Vzz at Np is unsure, since the f shell may be partly filled, and this calculation can't be relied on for which of its orbitals are filled. Vzz at Se2 is unsure, since it changes much with the k-points.", "At another element's site that isn't called unsure, a coarser mesh of k-points may change the gradient by up to a quarter, or by 0.04 × 10²¹ V/m² where it is small.", "The remaining notes are on the crystal's structure and ground state.", "In its magnetic order, a distortion shifts atoms by up to 0.09 Å, which is averaged out in the structure that is given.", "Spin–orbit coupling takes the ground state's density of states at the Fermi level from 0.16 to 0.07 per eV per atom."]}, "run_times": {"this_property": ["r²SCAN+rVV10 single point with electric field gradients, with its SCF unconverged, 3 runs (24 atoms, spin-polarised): from 13 min (144 k-points) to 71 min (288 k-points) on 16 vCPUs (Intel Xeon), summing to 2.0 h.", "r²SCAN+rVV10 single point with electric field gradients, 2 runs (24 atoms, spin-polarised): 21 min (144 k-points) and 30 min (288 k-points) on 32 vCPUs.", "Together these used 58 vCPU-hours."]}}